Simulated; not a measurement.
{"formula": "MgPd3Au2", "space_group": "Cmmm", "property": "band gap", "method": {"name": "HSE06, without phonons or spin–orbit coupling", "program": "dft", "known_error": "In our tests HSE06 closed several narrow gaps, of up to 0.3 eV, and an optical one of 0.75 eV. A zero can also be false where the real crystal has a lower symmetry."}, "structure": {"cell": {"a": 4.074, "b": 12.241, "c": 3.83}, "sites": [["Mg", "2a", 0, 0, 0], ["Pd", "2c", 0.5, 0, 0.5], ["Pd", "4j", 0, 0.166, 0.5], ["Au", "4i", 0, 0.3365, 0]], "relaxed_in": "r²SCAN", "starting_structure": "a guess, made by putting other elements into another crystal's structure, and relaxing or resizing it with learned potentials"}, "values": {"band_gap_eV": 0.0, "band_gap_with_spin_orbit_eV": null}, "ground_state": {"method": "r²SCAN", "program": "dft", "energy_above_hull_meV_per_atom": 0, "band_gap_eV": 0.0, "band_gap_with_spin_orbit_eV": 0.0, "magnetic_order": "none"}, "notes_on_the_results": {"notes": ["HSE06 with spin–orbit coupling wasn't run, since so plain a metal would have no gap with it either."]}, "run_times": {"this_property": ["HSE06 single point with band energies (6 atoms, 192 k-points, bands at 7 k-points): 1.8 min on 16 vCPUs (AMD EPYC)."]}}